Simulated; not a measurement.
{"capacitor": "A film of wurtzite AlN (0001), 8 cation planes thick, at the polar bulk's lattice, between Al-ended CoAl(001) electrodes", "model": "It's a periodic stack at 0 K, which starts as one domain with abrupt, coherent interfaces, though the search may move their outermost anions. One slab of the electrode joins the film's top to the next image's bottom, which shorts the capacitor. The cell's area is 58.3 Å², each plane has 7 of the film's cations, and the electrodes are strained onto it. Unless a change is named, the film starts stoichiometric, in whole bilayers. Polarisation is counted from the flat, layered form's, so it points to the metal-polar face.", "method": "Plane-wave PAW DFT in VASP 6.6.1 at 520 eV, with 3 irreducible k-points, Gaussian smearing of 0.15 eV and no spin. For each face the learned potential PET-MAD proposed structures, from a basin-hopping search of the registry and the outermost atoms' places, at one orientation of the electrode. Where it found several low ones, they were ranked by three DFT steps each, in a film of 6 cation planes whose middle was held as in the bulk. The whole stack's atoms and its third cell vector were then relaxed in r²SCAN+rVV10, with PET-MAD proposing the steps. Every other method is a single point on that structure. A barrier is the distance from the Fermi level to the film's band edge, extrapolated to its outermost cations along the straight line of the electrostatic potential at its middle's atoms, whose slope is the field. In a polar (001) fluorite that line is fitted with a tail from each face, which falls to 31% a plane, so its field is the one that the middle would have without the faces' distortions. r²SCAN+rVV10's edges are those of a crystal that repeats the film's middle, on a Γ-centred mesh and without spin–orbit coupling. Each other method's edges are those, moved by its difference from r²SCAN+rVV10 in the bulk. r²SCAN+rVV10, PBEsol, LDA and RPBE, whose gaps are too small, are each self-consistent in the whole stack. The values with HSE06's edges keep r²SCAN+rVV10's potential and Fermi level in the stack. The polarisation is the Berry phase of the crystal that repeats the middle, and the displacement field adds the electrons' response to the film's field, by PBEsol's optical permittivity. A layer's offset is null where it lacks a fifth or more of the bulk's anions. A contact is a pair within 1.2 times the sum of its covalent radii, and isn't a bond where anions lie between two metals.", "known_errors": "These ideal interfaces miss our marks against measured ones, which are rough, oxidised and full of defects. Our 52 barriers with HSE06's edges are a mean of 0.6 eV (28%) off, counting three that we couldn't calculate as wholly wrong, and their changes between electrodes 0.47 eV (94%), with 71% of signs right. In GaN the Fermi level always came out too near the valence band, by up to 1.2 eV. In our own tests, HSE06 in the whole stack differed from its edges alone by a mean of 0.15 eV, and by up to 0.7 (25%). An electrode twice as thick moved two stacks' barriers by up to 0.07 eV (3%), and Quantum ESPRESSO matched VASP's PBEsol barriers to a mean of 0.01 eV (under 1%). The barriers' changes on switching also miss our mark. Eight are a mean of 0.7 eV (130%) from measured ones, which is worse than guessing no change. SrRuO₃'s screening length on BaTiO₃ is 2.1 and 3.4 times two measured ones. An electrode twice as thick moved two stacks' changes by 0.05 eV (14 and 10%). Faces of nearly the same energy can have very different barriers, and the search can miss a lower one. Between HfO₂, Hf₀.₅Zr₀.₅O₂ and ZrO₂ on one electrode, beyond the usual shift between those films, 30% of the barriers differed by over 0.25 eV (14% of their mean), and the worst by 2.5 eV, which can reverse the change on switching. So such a difference may come from the face that was found, and not from the film or electrode.", "numerical_checks": "The relaxation took 4 DFT points, and left a largest force of 0.019 eV/Å. A single point with spin ended with no moment over 0.05 µB. A finer k-mesh moves PBEsol's barriers by up to 0.030 eV (0.7% of its gap), and the voltage across the film from 1.041 to 1.000 V (by 4%).", "the_film's_bulk": {"lattice": "stress-free", "atoms_in_its_cell": 4, "that_cell's_r²SCAN+rVV10_edges_A": [3.101, 3.101, 4.968], "angles_deg": [90.0, 90.0, 120.0], "gaps_eV": {"r²SCAN+rVV10": 4.93, "PBEsol": 4.22, "LDA": 4.32, "RPBE": 4.34, "TASK": 6.01, "HSE06": 5.67}, "the_polar_phase's_r²SCAN+rVV10_polarisation_across_the_film_uC_per_cm2": 135.2, "its_PBEsol_optical_permittivity": 4.7}, "the_electrodes": {"crystal": "CsCl-type CoAl", "face": "Al-ended CoAl(001)", "r²SCAN+rVV10_bulk_a_b_c_A": [2.817, 2.817, 2.817], "principal_strains_to_fit_the_film_percent": [-3.7, -4.7], "atomic_planes": 7, "atoms_in_its_first_plane": {"Al": 8}}, "on_switching": {"about": "The downward state is the upward one inverted. Each polarity has its own lowest interfaces, so these include any change in their bonding or registry, which a real electrode may not follow. The effective screening length is ε₀ times the barrier's change over the displacement field's, and is negative where that bonding outweighs the imperfect screening.", "either_electrode": {"electron_barrier_with_the_polarisation_pointing_away_less_towards_it_eV": {"r²SCAN+rVV10": -1.17, "PBEsol": -1.04, "LDA": -1.03, "RPBE": -1.07, "the_methods_agree_in_sign": "yes", "PBEsol_on_a_finer_k-mesh": -1.0}, "r²SCAN+rVV10_effective_screening_length_A": -0.037}}, "polarised_upwards": {"outcome": "It stays polar, with 102% of the bulk's polarisation across its middle.", "between_the_outermost_cation_planes_A": 17.46, "barriers_at_the_bottom_and_top_eV": {"HSE06's edges on r²SCAN+rVV10's line-up": {"for_electrons": [1.84, 3.01], "for_holes": [3.86, 2.69]}, "r²SCAN+rVV10": {"for_electrons": [1.74, 2.91], "for_holes": [3.21, 2.04]}, "PBEsol": {"for_electrons": [1.37, 2.41], "for_holes": [2.88, 1.84]}, "LDA": {"for_electrons": [1.45, 2.48], "for_holes": [2.9, 1.87]}, "RPBE": {"for_electrons": [1.45, 2.52], "for_holes": [2.92, 1.85]}, "PBEsol_on_a_finer_k-mesh": {"for_electrons": [1.4, 2.4], "for_holes": [2.85, 1.85]}}, "upward_field_in_the_film_MV_per_cm": {"r²SCAN+rVV10": 6.7, "PBEsol": 6.0, "LDA": 5.9, "RPBE": 6.1}, "r²SCAN+rVV10_in_the_middle": {"upward_polarisation_of_its_structure_at_no_field_uC_per_cm2": 138.2, "upward_displacement_field_uC_per_cm2": 141.0, "strain_across_the_film_percent": 0.3}, "r²SCAN+rVV10_cation_planes_from_the_bottom": {"height_A": [0.0, 2.49, 4.98, 7.47, 9.96, 12.45, 14.94, 17.46], "cations'_offset_above_their_layer's_anions_A": [0.62, 0.6, 0.6, 0.6, 0.6, 0.6, 0.61, 0.63], "that_offset_in_the_bulk_A": [0.59, 0.59, 0.59, 0.59, 0.59, 0.59, 0.59, 0.59], "states_at_the_Fermi_level_per_eV_and_cation": [0.0015, 0.00014, 1.5e-05, 3.1e-06, 3.3e-05, 0.00024, 0.0019, 0.023], "cations'_mean_Bader_charge_e": [2.39, 2.4, 2.4, 2.4, 2.4, 2.4, 2.4, 2.09]}, "r²SCAN+rVV10_interfaces": {"bottom": {"outermost_cations_to_the_electrode's_first_plane_A": 2.55, "that_plane's_buckling_A": 0.16, "outermost_non-metals'_heights_beyond_those_cations_A": {"N": [0.58, 0.58, 0.6, 0.6, 0.62, 0.63, 0.72]}, "contacts_from_the_film_to_the_electrode": [{"pair": "N–Al", "per_nm2": 12.0, "shortest_and_mean_A": [1.93, 2.02]}, {"pair": "Al–Al", "per_nm2": 6.9, "shortest_and_mean_A": [2.83, 2.84]}], "Bader_charge_of_the_electrode's_nearer_half_e_per_nm2": 7.91, "outermost_non-metals'_mean_Bader_charges_e": {"N": -2.41}, "search": "Of 192 structures relaxed on PET-MAD, no other was distinct and low enough to try in DFT."}, "top": {"outermost_cations_to_the_electrode's_first_plane_A": 2.68, "that_plane's_buckling_A": 0.03, "outermost_non-metals'_heights_beyond_those_cations_A": {"N": [-0.65, -0.65, -0.64, -0.63, -0.63, -0.61, -0.61]}, "contacts_from_the_film_to_the_electrode": [{"pair": "Al–Al", "per_nm2": 10.3, "shortest_and_mean_A": [2.7, 2.76]}], "Bader_charge_of_the_electrode's_nearer_half_e_per_nm2": -3.77, "outermost_non-metals'_mean_Bader_charges_e": {"N": -2.42}, "search": "PET-MAD relaxed 192 structures, and DFT tried 2. In J/m² over the chosen one they had 0.00, 0.11 in r²SCAN+rVV10, roughly, and 0.00, 0.30 on PET-MAD."}}, "r²SCAN+rVV10_structure": {"formula": "N56Al88Co24", "cell_A": [[0.0, 5.371, 0.0], [-10.852, 2.685, 0.0], [-3.117, 0.163, 31.569]], "only_these_atoms_are_printed": "those from 0.7 Å inside the outermost cations' planes to 3.7 Å outside", "atoms_x_y_z_A": "Al -7.47 3.65 -2.66; Al -4.95 3.65 -2.65; Al -4.80 6.32 -2.53; Al -7.61 6.32 -2.53; Al -10.09 3.64 -2.52; Al -2.33 3.64 -2.52; Al -10.42 6.32 -2.50; Al -1.99 0.95 -2.50; N -6.20 3.57 -0.72; N -9.36 3.57 -0.63; N -3.03 3.57 -0.62; N -7.73 6.24 -0.60; N -4.66 6.24 -0.60; N -1.60 0.88 -0.58; N -10.80 6.25 -0.58; Al -7.77 2.65 -0.02; Al -4.63 2.65 -0.02; Al -6.20 5.34 -0.02; Al -9.28 5.34 0.01; Al -3.12 5.34 0.01; Al -0.04 5.34 0.02; Al -1.51 2.66 0.02; N -9.30 5.35 16.81; N -6.21 5.35 16.82; N -1.54 2.67 16.82; N -4.64 2.67 16.83; N -3.11 5.35 16.84; N -7.74 2.67 16.85; N 0.00 5.35 16.85; Al -9.30 3.58 17.46; Al -6.18 3.58 17.46; Al -1.56 0.89 17.46; Al -3.08 3.56 17.46; Al -4.66 6.25 17.46; Al -7.76 6.23 17.47; Al -10.84 6.23 17.47; Al -7.98 3.83 20.13; Al -5.28 3.81 20.13; Al -2.51 1.13 20.13; Al -10.67 3.83 20.13; Al -5.24 6.48 20.14; Al -2.56 3.79 20.14; Al -7.96 6.47 20.15; Al -10.69 6.47 20.15"}}, "run_times": ["r²SCAN+rVV10 relaxation of the film's bulk crystal in VASP (4 atoms): 126 s on 32 vCPUs (AMD EPYC).", "r²SCAN+rVV10, PBEsol, LDA, RPBE, TASK band edges of the film's bulk crystal in VASP (4 atoms): 22 s on 32 vCPUs (AMD EPYC).", "HSE06 band edges of the film's bulk crystal in VASP (4 atoms): 49 s on 32 vCPUs (AMD EPYC).", "r²SCAN+rVV10 Berry phases and PBEsol optical permittivity of the film's bulk crystal in VASP (4 atoms): 206 s on 32 vCPUs (Intel Xeon).", "r²SCAN+rVV10 relaxation of an electrode's bulk crystal in VASP (2 atoms): 168 s on 16 vCPUs (AMD EPYC).", "search for an interface's structure with the learned potential PET-MAD, 2 runs (112 atoms): 338 to 570 s each on 32 vCPUs (AMD EPYC, Intel Xeon).", "first relaxation of a capacitor with the learned potential PET-MAD, 3 runs (140 to 168 atoms): 11 to 15 s each on 8 vCPUs (AMD EPYC, Intel Xeon).", "r²SCAN+rVV10 relaxation of a capacitor in VASP, with steps from PET-MAD, 3 runs (140 to 168 atoms): 1,095 to 2,076 s each on 32 vCPUs (AMD EPYC, Intel Xeon).", "r²SCAN+rVV10 single point of a capacitor in VASP, with Bader charges by critic2 (168 atoms): 875 s on 32 vCPUs (AMD EPYC).", "PBEsol, LDA, RPBE single points of a capacitor in VASP (168 atoms): 809 s on 32 vCPUs (AMD EPYC).", "PBEsol single point of a capacitor in VASP (168 atoms): 815 s on 32 vCPUs (Intel Xeon).", "r²SCAN+rVV10 single point of a capacitor with spin in VASP (168 atoms): 1,931 s on 32 vCPUs (AMD EPYC).", "single points of a capacitor in VASP, with no result: 880 s on 32 vCPUs (AMD EPYC).", "r²SCAN+rVV10 band edges and Berry phase of a crystal that repeats the film's middle in VASP (4 atoms): 45 s on 32 vCPUs (AMD EPYC)."]}